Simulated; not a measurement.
{"formula": "IrNb9S20", "space_group": "P-1", "property": "plasma frequency and Fermi velocity", "method": {"name": "r²SCAN+rVV10", "program": "The DFT code and BoltzTraP2 26.3.1", "known_error": "In our tests on 28 metals, its plasma frequencies missed the measured ones by 13% in the median and were mostly too high, most of all in the magnets Fe and FeSn, at 1.7 and 2.6 times the measured."}, "notes": ["BoltzTraP2 interpolated the bands from 1514 irreducible k-points. The sums over the Fermi surface are at 300 K, without spin–orbit coupling. The plasma frequency is Drude's, unscreened. All electrons are taken to have one mean free path λ, which isn't calculated. Correlations that make electrons heavier are left out."], "caution": "The crystal's structure or ground state is in some doubt; see the notes after the results.", "structure": {"cell": {"a": 6.789, "b": 9.057, "c": 10.656, "alpha": 76.78, "beta": 81.26, "gamma": 67.94}, "sites": [["Ir", "1a", 0, 0, 0], ["Nb", "1d", 0.5, 0, 0], ["Nb", "2i", 0.1024, 0.1802, 0.1782], ["Nb", "2i", 0.1919, 0.4101, 0.4133], ["Nb", "2i", 0.292, 0.6018, 0.6054], ["Nb", "2i", 0.428, 0.7893, 0.7776], ["S", "2i", 0.0455, 0.526, 0.7684], ["S", "2i", 0.0466, 0.6941, 0.4275], ["S", "2i", 0.1477, 0.8869, 0.6312], ["S", "2i", 0.162, 0.7233, 0.9699], ["S", "2i", 0.2492, 0.9013, 0.1665], ["S", "2i", 0.2495, 0.0735, 0.8339], ["S", "2i", 0.3359, 0.1147, 0.3706], ["S", "2i", 0.3467, 0.2861, 0.0337], ["S", "2i", 0.4421, 0.4926, 0.2321], ["S", "2i", 0.4531, 0.3142, 0.5724]], "relaxed_in": "r²SCAN+rVV10", "starting_structure": "a calculated one from the Materials Project"}, "values": {"plasma_frequency_eV": 1.77, "rms_fermi_velocity_1e5_m_per_s": 2.68, "resistivity_times_mean_free_path_1e-16_ohm_m2": 46.7, "lowest_plasma_frequency_eV": 0.71, "highest_plasma_frequency_eV": 2.65, "resistivity_times_mean_free_path_along_best_axis_1e-16_ohm_m2": 23.7, "resistivity_times_mean_free_path_along_worst_axis_1e-16_ohm_m2": 190}, "ground_state": {"method": "r²SCAN+rVV10", "program": "dft", "energy_above_hull_meV_per_atom": 52, "magnetic_order": "none", "kind_of_order_is_decided_in_this_method": false}, "notes_on_the_results": {"notes": ["The plasma frequency is 2.65 eV at 3° from a, 1.35 at 6° from [1−1−1] and 0.71 at 20° from [01−1], with a root mean square of 1.77. On their own k-mesh, these sums have 0.33 states per eV and atom at the Fermi level.", "The resistivity times λ is 23.7 × 10⁻¹⁶ Ω m² at 7° from a, 59.8 at 4° from [1−1−1] and 190 at 18° from [01−1], with a harmonic mean of 46.7.", "The remaining notes are on the crystal's structure and ground state.", "The magnetic order is undecided, since the lowest states are too close to rank with confidence."]}, "run_times": {"this_property": ["r²SCAN+rVV10 single point with band energies, 8 runs (30 atoms, 90 k-points): from 40 s (bands at 71 k-points) to 2.1 min (bands at 757 k-points) on 16 vCPUs (AMD EPYC), summing to 12 min.", "BoltzTraP2, band interpolation and Boltzmann transport, 4 runs (30 atoms, 8 bands): from 2 s (71 irreducible k-points) to 9 s (1,514 irreducible k-points) on 4 vCPUs (Intel Xeon), summing to 16 s.", "Together these used 3.2 vCPU-hours."]}}